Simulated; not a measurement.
{"formula": "Pb2ZrTiO6", "space_group": "P4mm", "property": "Raman spectrum", "method": {"name": "harmonic modes at Γ, from force constants, Born charges and Raman tensors by perturbation theory in r²SCAN, with Placzek's formula for a powder's areas at 532 nm and 300 K, off resonance", "program": "The DFT code, with our own scripts for the modes, their symmetries and their areas", "known_error": "In our tests on 40 insulators, half of 110 measured Raman lines were met within 1.4%, and nine in ten within 7%; the line of largest area was the one that is measured strongest in 8 of 10 crystals (whose spectra we took from memory), and no efficiency was set against a measured one."}, "notes": ["Strongest means of largest area. Widths aren't calculated, and a narrow line may stand taller.", "A mode whose frequency is imaginary or zero has no Raman strength.", "Only a few kinds of bond are examined in naming a mode's motion, so it may also stretch others.", "A negative frequency is an imaginary one.", "The vibrations are calculated without spin–orbit coupling, which can shift them with such heavy atoms.", "Stability away from Γ wasn't calculated.", "The remaining notes are on the crystal's structure and ground state.", "The gap in r²SCAN is typically 20 to 30% too narrow, by our tests."], "caution": "Some of these results are doubtful; see the notes after them.", "values": {"lines_allowed_by_symmetry": 18, "strongest_line_cm-1": 140, "strongest_line_percent_of_area": 28, "strongest_line_efficiency_1e-9_per_cm_per_sr": 970, "total_efficiency_1e-9_per_cm_per_sr": 3500, "lines": [{"frequency_cm-1": -7, "symmetry": "E", "area_percent_of_strongest": null, "kinetic_energy_and_motion": "O 57%, Pb 29%"}, {"frequency_cm-1": 36, "symmetry": "E", "area_percent_of_strongest": null, "kinetic_energy_and_motion": "Pb 94%"}, {"frequency_cm-1": 104, "symmetry": "A1", "area_percent_of_strongest": 1, "kinetic_energy_and_motion": "Pb 94%"}, {"frequency_cm-1": 134, "symmetry": "E", "area_percent_of_strongest": 19, "kinetic_energy_and_motion": "Ti 59%, Zr 22%, O 16%"}, {"frequency_cm-1": 140, "symmetry": "E", "area_percent_of_strongest": 100, "kinetic_energy_and_motion": "O 45%, Ti 29%, Zr 18%; stretches Ti–O"}, {"frequency_cm-1": 152, "symmetry": "A1", "area_percent_of_strongest": 59, "kinetic_energy_and_motion": "Pb 35%, Zr 32%, O 27%"}, {"frequency_cm-1": 191, "symmetry": "A1", "area_percent_of_strongest": 6, "kinetic_energy_and_motion": "Ti 39%, O 31%, Zr 25%"}, {"frequency_cm-1": 221, "symmetry": "E", "area_percent_of_strongest": 6, "kinetic_energy_and_motion": "O 76%, Zr 22%"}, {"frequency_cm-1": 257, "symmetry": "E", "area_percent_of_strongest": 43, "kinetic_energy_and_motion": "O 98%"}, {"frequency_cm-1": 265, "symmetry": "E", "area_percent_of_strongest": 5, "kinetic_energy_and_motion": "O 95%"}, {"frequency_cm-1": 283, "symmetry": "B1", "area_percent_of_strongest": 16, "kinetic_energy_and_motion": "O 100%"}, {"frequency_cm-1": 315, "symmetry": "B1", "area_percent_of_strongest": 11, "kinetic_energy_and_motion": "O 100%"}, {"frequency_cm-1": 344, "symmetry": "A1", "area_percent_of_strongest": 5, "kinetic_energy_and_motion": "O 65%, Ti 18%, Zr 16%"}, {"frequency_cm-1": 449, "symmetry": "E", "area_percent_of_strongest": 16, "kinetic_energy_and_motion": "O 99%; stretches Ti–O"}, {"frequency_cm-1": 462, "symmetry": "A1", "area_percent_of_strongest": "<1", "kinetic_energy_and_motion": "O 85%"}, {"frequency_cm-1": 580, "symmetry": "E", "area_percent_of_strongest": 26, "kinetic_energy_and_motion": "O 94%"}, {"frequency_cm-1": 606, "symmetry": "A1", "area_percent_of_strongest": 30, "kinetic_energy_and_motion": "O 92%"}, {"frequency_cm-1": 809, "symmetry": "A1", "area_percent_of_strongest": 16, "kinetic_energy_and_motion": "O 80%, Ti 17%; stretches Ti–O"}], "optical_modes_by_where_symmetry_allows_them": {"Raman": "2B1", "Raman and infrared": "7A1 + 9E"}, "mean_electronic_permittivity": 5.91}, "measured": ["Measured on PbZr0.5Ti0.5O3 (perovskite, P4mm): electronic permittivity 5.64 (film, spectroscopic ellipsometry)."], "structure": {"cell": {"a": 3.999, "c": 8.565}, "sites": [["Pb", "1a", 0, 0, 0], ["Pb", "1a", 0, 0, 0.4698], ["Zr", "1b", 0.5, 0.5, 0.711], ["Ti", "1b", 0.5, 0.5, 0.2056], ["O", "1b", 0.5, 0.5, 0.4109], ["O", "1b", 0.5, 0.5, 0.9393], ["O", "2c", 0.5, 0, 0.1733], ["O", "2c", 0.5, 0, 0.6519]], "relaxed_in": "r²SCAN", "starting_structure": "a calculated one from the Materials Project"}, "ground_state": {"method": "r²SCAN", "program": "dft", "energy_above_hull_meV_per_atom": 37, "magnetic_order": "none"}, "notes_on_the_results": {"notes": ["Its lines under 50 cm⁻¹ aren't counted among the strongest, in the shares or in the efficiencies. They lie close to the laser's own line, and their areas go nearly as the inverse square of an unsure frequency. As calculated, and in percent of the strongest line above 50 cm⁻¹, the area is 24 at 36 cm⁻¹.", "For the three strongest lines above 50 cm⁻¹, the sites with at least 15% of the kinetic energy are: Ti (29%), O3 (27%) and Zr (18%) in the E line at 140 cm⁻¹; Zr (32%), Pb2 (19%) and Pb1 (16%) in the A1 line at 152 cm⁻¹; O1 (55%) and O3 (25%) in the E line at 257 cm⁻¹. An element's sites are numbered in the structure's order.", "With a least direct gap of only 2.54 eV in r²SCAN, the Raman strengths are rough, and in our test a gap of 1.2 eV gave ZnO the wrong strongest line. They grow fast as a gap narrows, so any error in the gap shows in them, and a laser of 2.33 eV that is near the real gap, or above it, gives other strengths, by resonance.", "The lowest frequency is too near zero to tell whether the crystal would distort, since for such a vibration a real one under 35 cm⁻¹ can't be told from an imaginary one.", "Polar modes are given at their transverse frequencies, with only the Raman area that is scattered within about 15 cm⁻¹ of those. Their longitudinal and oblique waves scatter at other frequencies, up to 830 cm⁻¹, and are left out of the lines, the total and the shares.", "The remaining notes are on the crystal's structure and ground state.", "Another structure of this formula, one from the Materials Project in space group P4mm too but with its atoms arranged differently, lies 16 meV per atom below the crystal."]}, "run_times": {"this_property": ["r²SCAN DFPT Γ-point phonons, permittivity and Born charges with their ground state (10 atoms, 100 k-points, further k-points of its own for the field's response): 21 s on 16 vCPUs (AMD EPYC).", "r²SCAN DFPT Γ-point phonons with their ground state (10 atoms, 432 k-points): 55 s on 16 vCPUs (AMD EPYC).", "r²SCAN DFPT Raman tensors and χ⁽²⁾ with their ground state (10 atoms, 108 k-points, further k-points of its own for the field's response): 71 s on 16 vCPUs (AMD EPYC).", "Together these used 39 vCPU-minutes."]}}